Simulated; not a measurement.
{"formula": "YSc3Au4", "space_group": "R-3m", "property": "Bader charges", "method": {"name": "r²SCAN, with Bader's analysis of the density", "program": "our DFT code", "known_error": "In our tests on over 100 crystals, our DFT code's and VASP's mean charges of an element differed by 0.01 e in the median, and by about 0.3 e at most, in perchlorates, where our DFT code's match a calculation with all the electrons."}, "notes": ["Sites are numbered by element in the order of the structure's list, and are given only where an element's atoms differ by 0.05 e or more.", "A Bader charge is not an oxidation state: in a salt it's usually smaller, and in an alloy it also counts how the atoms share the space.", "Our own script averages the atoms' charges, and gives any maximum of the density on a bond between two like atoms of a non-metal or metalloid to those atoms.", "Electrons between the atoms, as in an electride, count as an atom's unless the density has a maximum there.", "The values leave out spin–orbit coupling."], "structure": {"cell": {"a": 4.808, "c": 24.47}, "sites": [["Y", "3a", 0, 0, 0], ["Sc", "3b", 0, 0, 0.5], ["Sc", "6c", 0, 0, 0.2469], ["Au", "6c", 0, 0, 0.1265], ["Au", "6c", 0, 0, 0.3856]], "relaxed_in": "r²SCAN", "starting_structure": "a calculated one from the Alexandria database"}, "values": {"mean_charges_e": {"Y": 1.75, "Sc": 1.65, "Au": -1.67}, "charges_of_unlike_sites_e": {"Au1": -1.61, "Au2": -1.74}, "mean_basin_volumes_Å3": {"Y": 15.2, "Sc": 11.2, "Au": 28.6}}, "ground_state": {"method": "r²SCAN", "program": "our DFT code", "energy_above_hull_meV_per_atom": 24, "magnetic_order": "none"}, "run_times": {"this_property": ["Our DFT code, r²SCAN single point with Bader charges (8 atoms, 500 k-points): 18 s on 4 vCPUs (AMD EPYC)."]}}